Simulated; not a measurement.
{"formula": "Ca3Ag2Al7", "space_group": "R-3m", "property": "phonon-limited electrical resistivity", "method": {"name": "Harmonic phonons and their coupling to the electrons by linear response in r²SCAN, without spin–orbit coupling, and then the Boltzmann equation, whose result our own script scales to the converged plasma energy", "program": "dft", "known_error": "In our tests it gave 0.35 to 1.6 times the measured resistivities of 37 compounds, and typically 0.85 times."}, "notes": ["The mesh of phonons stands for a supercell 11 Å wide. The electrons' smearing of 0.4 eV, with which the phonons were calculated, can hide a weak charge-density wave. For the sums over the Fermi surface, the phonons and their coupling were interpolated onto a much denser mesh.", "The resistivity that is given without an axis is the inverse of the conductivity's mean over directions, the mean free path is a mean too, and the plasma energy a root mean square.", "In our tests on 20 superconductors, λ in r²SCAN was typically 1.5 times the value inferred from experiment."], "caution": "Some of these results are doubtful; see the notes after them.", "structure": {"cell": {"a": 5.602, "c": 26.724}, "sites": [["Ca", "3a", 0, 0, 0], ["Ca", "6c", 0, 0, 0.1435], ["Ag", "6c", 0, 0, 0.3355], ["Al", "3b", 0, 0, 0.5], ["Al", "18h", 0.1693, 0.8307, 0.4151]], "relaxed_in": "r²SCAN", "starting_structure": "a measured one from the Crystallography Open Database"}, "values": {"resistivity_300K_microohm_cm": 17, "resistivity_by_axis_300K_microohm_cm": {"a": 14, "c": 30}, "resistivity_rise_300K_percent_per_K": 0.38, "resistivity_77K_microohm_cm": 2.1, "resistivity_of_8nm_wire_along_best_of_three_axes_300K_microohm_cm": 26, "current_weighted_mean_free_path_300K_nm": 9.8, "drude_lifetime_300K_fs": 13, "electronic_thermal_conductivity_by_wiedemann_franz_300K_W_per_m_K": 43, "plasma_energy_eV": 4.8, "plasma_energy_by_axis_eV": {"a": 5.2, "c": 3.6}, "root_mean_square_fermi_speed_1e6_m_per_s": 0.69, "states_of_both_spins_at_fermi_level_per_eV_per_atom": 0.37, "electron_phonon_coupling_lambda": 0.34, "transport_electron_phonon_coupling": 0.35, "phonon_energy_below_which_half_of_the_transport_coupling_lies_meV": 24, "phonon_energy_below_which_half_of_the_resistivity_at_77K_lies_meV": 18}, "ground_state": {"method": "r²SCAN", "program": "dft", "energy_above_hull_meV_per_atom": 0, "magnetic_order": "none"}, "notes_on_the_results": {"notes": ["In μΩ cm, the resistivity is 1207 times the transport coupling, λ_tr, over the square of the plasma energy in eV, times 0.93 for how fully 300 K excites the phonons, and times 0.98 for the rest: the current favours the states that scatter least, and the bands change within kT of the Fermi level. The rise with temperature and the value at 77 K are by Ziman's formula, which at 77 K lay 10 to 80% above the full Boltzmann equation in our tests.", "The wire is a square one along a, the best of three directions at right angles, whose walls scatter every electron diffusely. Wires in other directions may differ: in our two tests on cubic metals, they gave up to 7% more in NiAl, and about twice as much in ReO₃.", "The mean free path isn't scaled to the converged plasma energy, and its convergence with the mesh for the Fermi surface wasn't checked. With an eighth of the points on the mesh for the Fermi surface, the resistivity comes out within 1%, and the wire's differs by under 1%. The full mesh's density of states is within 3% of the converged one. The phonons' own mesh wasn't refined. At q = (0, 0, 1.5) and q = (0.5, 0, 0.5) in the reciprocal axes of the cell that is given, where a distortion would double the primitive cell, the phonons are merely interpolated, so an instability there could be missed."]}, "run_times": {"this_property": ["r²SCAN single point, 2 runs (12 atoms): 6 s (32 k-points) and 26 s (392 k-points) on 4 vCPUs (Intel Xeon).", "r²SCAN relaxation (12 atoms, 196 k-points, 2 steps): 7 s on 16 vCPUs (AMD EPYC).", "r²SCAN DFPT electron–phonon coupling with its ground state, Boltzmann resistivity and Eliashberg equations (12 atoms, 108 k-points, 4-point q-mesh, 2,048-point fine k- and q-mesh): 2.4 h on 16 vCPUs (Intel Xeon).", "Together these used 39 vCPU-hours."]}}